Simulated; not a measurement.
{"formula": "Na3U2TiS6", "space_group": "C2/m", "property": "band gap", "method": {"name": "HSE06, without phonons or spin–orbit coupling", "program": "dft", "known_error": "We have no test on such magnets, and in our tests on four magnetic dioxides of actinides HSE06 missed the measured gap by 0.3 eV on average."}, "notes": ["The least direct gap is taken within one spin.", "HSE06's band edges were sought on its k-mesh, at points where the ground state's bands lie at or near their edges, and where its own levels pointed to a narrower gap. So a place that symmetry doesn't fix is usually taken from those bands, and is only rough.", "HSE06 can hold up moments and open a false gap in a compound that is really a metal, as many with one d electron or a mixed valence are.", "HSE06 with spin–orbit coupling isn't set up here for magnets.", "Spin–orbit coupling, which is left out, splits a partly filled f shell, and may change this gap markedly.", "Coordinates of k are in the reciprocal axes of the conventional cell.", "The remaining notes are on the crystal's structure and ground state.", "A partly filled 5f shell has several states in r²SCAN, and a calculation can end in one that is up to 0.1 eV per atom above the lowest, with another gap and another ranking of the magnetic orders.", "The ground state's moments on uranium are the spins alone, without the orbital moments that spin–orbit coupling brings. The real moments on uranium, and their order, may be quite different, or they may vanish.", "r²SCAN puts the filled 5f levels of uranium too high and the empty ones too low, which can close a gap, and then makes its magnetic order unreliable.", "Without a U, r²SCAN can turn an insulating sulfide or selenide with moments into a metal, as r²SCAN did GaV₄S₈ in our tests, though most such metals had no gap in HSE06 either.", "r²SCAN can give a metal moments that are too large, or that the real one lacks, and can choose the wrong order."], "caution": "Some of these results are doubtful; see the notes after them.", "values": {"band_gap_eV": 0.57, "gap_type": "indirect", "valence_top_at": "near k = (0.5, 0, 0)", "conduction_bottom_at": "zone-boundary point k = (0.5, 0.5, −0.5)", "least_direct_gap_eV": 0.64, "least_direct_gap_at": "near k = (0.48, 0, −0.62)", "band_gap_with_spin_orbit_eV": null}, "structure": {"cell": {"a": 6.761, "b": 11.718, "c": 7.02, "beta": 108.73}, "sites": [["Na", "2a", 0, 0, 0], ["Na", "4g", 0, 0.3338, 0], ["U", "4h", 0, 0.1669, 0.5], ["Ti", "2d", 0, 0.5, 0.5], ["S", "4i", 0.258, 0, 0.7247], ["S", "8j", 0.2346, 0.3414, 0.7269]], "relaxed_in": "r²SCAN", "starting_structure": "a calculated one from the Alexandria database"}, "ground_state": {"method": "r²SCAN", "program": "dft", "energy_above_hull_meV_per_atom": 27, "band_gap_eV": 0.0, "band_gap_with_spin_orbit_eV": 0.0, "magnetic_order": "ferromagnetic", "kind_of_order_is_decided_in_this_method": false}, "notes_on_the_results": {"notes": ["Both edges belong to the majority spin.", "HSE06's state is the lower of two that were found with the d or f orbitals filled differently, by 11 meV per atom.", "The structure was relaxed as a metal's, since r²SCAN leaves it no gap.", "The remaining notes are on the crystal's structure and ground state.", "The magnetic order is undecided, since the lowest states are too close to rank with confidence."]}, "run_times": {"this_property": ["HSE06 single point with band energies, 4 runs (12 atoms, 4×4×4 k-mesh, spin-polarised): from 26 min to 55 min (both of those: bands at 6 k-points) on 16 vCPUs (Intel Xeon), summing to 2.6 h.", "PBEsol+U single point, 6 runs (12 atoms, 12 k-points, spin-polarised): 35 s to 4.7 min each on 4 vCPUs (Intel Xeon), summing to 16 min.", "PBEsol+U search for the lowest filling of the orbitals (12 atoms, 12 k-points, spin-polarised, light settings): 4.3 min on 4 vCPUs (Intel Xeon).", "Together these used 43 vCPU-hours."]}}